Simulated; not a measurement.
{"material": "amorphous SiO₂/largely crystalline HfO₂ with an oxide layer of 75% Ba and 25% Ge", "family": "dipole layers between amorphous silica and largely crystalline hafnia", "design": {"dopant": "Ba", "codopant": "Ge", "share": 25}, "added_cations_1e14_per_cm2": {"Ba": 5.44, "Ge": 1.81}, "method": "Learned potentials made this structure. NEP89 quenched the two films, and PET-MAD relaxed them, and then, with every mass set to 25 u, melted the middle of the stack at 5000 K, held it at 3200 K for 4.5 ps, cooled it to 1400 K in 9 ps and then to 100 K, and relaxed it. r²SCAN at 500 eV (PAW, Γ point, dipole correction) then relaxed it for up to 12 steps, towards 0.12 eV/Å. Atoms tagged 0 stayed where the potentials put them, and those tagged 2 moved as one body. The undoped stacks' and crystalline oxides' values were calculated beforehand in the DFT code, with the same PAW files. A threshold shift is the vacuum step of a blank, which is the same stack with a layer of HfO₂, less this stack's.", "check_against_measurements": "This method missed its check: for six elements, differences between mean shifts were 0.32 V off, where 0.25 was allowed and predicting no change gives 0.44. That supports a large change's direction, and not its size. The other quantities are unchecked. No measured shift was compared for Ba. No measured shift was compared for Ge.", "limits": "There is no silicon channel, gate metal or fixed charge, and the layer was put at the interface by hand. The potentials have no explicit long-range electrostatics. PET-MAD's energies favour large dipoles more than r²SCAN's do, so it probably exaggerates differences between layers. The slab's free faces can set its gap. The melt's height is fixed by an assumed volume for each oxide, which the added thickness mostly repeats.", "note": "This is one small glass. Its step scatters from glass to glass by 0.6 to 1.2 V, depending on the layer, so only the mean of many is a prediction. A state's shares are as the DFT code divides it among the atoms, and another division would give other shares.", "zero_of_the_shifts": "The blank only adds HfO₂ to HfO₂, which should shift nothing, yet its vacuum step lies 0.26 ± 0.05 V from that of the stack with no layer, for an unknown cause. So the zero of these shifts is unsure by about that much, and those from the blank were mostly more negative than the measured ones.", "threshold_shift_of_all_cells_V": {"mean": -1.152, "standard_error": 0.093, "cells": 126, "mean_from_the_stack_with_no_layer": -0.889}, "r2SCAN": {"vacuum_step_hafnia_less_silica_eV": -0.39, "slab_gap_eV": 3.681, "highest_filled_state_shares": {"Si": 0.0, "O": 0.95, "Hf": 0.05, "Ba": 0.0, "Ge": 0.0}, "lowest_empty_state_shares": {"Si": 0.03, "O": 0.56, "Hf": 0.04, "Ba": 0.36, "Ge": 0.01}, "threshold_shift_V": -1.476, "largest_force_left_eV_per_angstrom": 0.232, "dopants": {"Ba": {"effective_coordination_number": 4.89, "oxygen_bond_angstrom": 2.678, "share_of_its_oxygens_on_Si": 0.57, "share_of_its_oxygens_on_Hf": 0.48}, "Ge": {"effective_coordination_number": 3.97, "oxygen_bond_angstrom": 1.751, "share_of_its_oxygens_on_Si": 0.12, "share_of_its_oxygens_on_Hf": 0.62}}, "Si_O_Si_bridges": 42, "oxygens_on_one_Si": 12, "O_O_bonds": 0}, "structure_from_the_learned_potentials": {"cell_angstrom": [10.5, 10.5, 30.0], "elements": "Si O O O O Si O Si O O O O O O O O Si O O O O Si Si O Si Si Si Si O O O O O O O O O Si O O O Si Si O O O Si O Si Si Si Si O O Si O O O O O O O Si Si O O Si Si O Si O O O O O O O Hf O O O O O O Hf Hf Hf Hf Hf Hf Hf O O Hf Hf Hf Hf Hf Hf Hf Hf Hf Hf O O O O O Hf O O O Hf O O Hf O O O O O O O O O O O O O Hf O O Hf O O O O O Hf O O O O O O Ba O O O O O O Ba Ba Ge O O Ba O Ba Ba Ge", "tags": "000001100110010111111111100010001000000110111110011101001001010011111110221112121112121112222121111112212212211121221112221222122211222211122112111111111111111111", "positions_angstrom": [[9.438, 1.567, 7.46], [3.667, 6.087, 7.619], [10.252, 8.343, 5.84], [7.912, 2.169, 7.613], [0.241, 3.894, 8.741], [9.13, 9.274, 11.942], [3.27, 3.174, 18.117], [0.986, 3.529, 7.368], [6.335, 0.138, 7.374], [7.709, 3.97, 12.807], [3.668, 1.794, 10.672], [3.45, 8.221, 9.143], [4.907, 9.695, 5.483], [1.102, 1.623, 11.19], [9.073, 8.654, 8.339], [2.735, 9.965, 14.934], [3.393, 9.4, 13.558], [5.83, 0.788, 11.696], [1.298, 5.744, 10.308], [3.272, 2.728, 15.482], [3.112, 7.885, 13.294], [6.154, 7.186, 10.714], [6.232, 4.532, 12.314], [9.941, 9.356, 13.329], [10.45, 5.16, 9.764], [6.342, 1.71, 7.73], [2.511, 9.424, 8.553], [1.383, 8.343, 6.043], [7.571, 9.513, 12.368], [2.467, 2.821, 7.49], [5.47, 8.047, 7.423], [5.261, 2.635, 6.914], [5.706, 3.463, 11.172], [9.355, 0.16, 6.679], [1.267, 4.969, 6.694], [10.402, 2.577, 6.604], [9.43, 6.233, 9.08], [3.481, 10.419, 5.894], [10.253, 1.352, 8.854], [2.04, 10.255, 9.821], [5.103, 6.436, 9.719], [2.72, 5.62, 6.373], [3.497, 2.05, 16.918], [9.381, 4.726, 10.913], [5.917, 1.773, 9.271], [5.438, 8.503, 11.365], [9.198, 3.681, 12.092], [7.583, 8.795, 6.094], [6.082, 9.27, 6.559], [5.295, 1.969, 10.712], [2.475, 0.753, 11.002], [8.877, 7.628, 9.552], [2.229, 6.995, 5.609], [9.651, 10.361, 10.886], [9.071, 9.065, 6.75], [2.196, 9.582, 5.324], [9.094, 2.258, 11.287], [1.453, 8.596, 7.649], [3.56, 4.339, 5.706], [7.276, 7.688, 9.725], [3.37, 10.364, 7.535], [9.397, 7.935, 11.068], [4.518, 7.212, 8.432], [3.714, 2.834, 6.393], [10.356, 3.812, 13.173], [0.276, 0.654, 16.008], [5.991, 9.762, 12.256], [9.289, 8.688, 14.731], [2.582, 0.775, 17.382], [10.13, 1.326, 10.479], [6.507, 6.041, 11.766], [3.457, 1.497, 5.463], [0.26, 9.758, 22.649], [3.764, 1.984, 22.858], [0.098, 3.397, 18.88], [7.305, 8.261, 19.108], [6.359, 0.509, 19.468], [7.263, 0.512, 24.238], [3.601, 6.192, 19.035], [7.259, 9.758, 22.651], [0.067, 8.495, 15.698], [0.324, 0.925, 18.999], [1.764, 3.386, 20.926], [5.511, 6.919, 24.669], [7.085, 4.64, 20.561], [3.762, 0.511, 24.237], [9.055, 2.045, 19.204], [7.342, 9.683, 20.565], [2.17, 7.528, 19.043], [2.011, 8.35, 23.134], [9.012, 3.103, 23.154], [9.01, 4.477, 24.623], [2.012, 1.662, 24.673], [9.275, 7.323, 19.157], [5.511, 8.349, 23.134], [0.229, 9.994, 20.476], [1.533, 9.587, 16.491], [5.531, 2.264, 19.152], [5.321, 7.162, 19.489], [1.943, 2.095, 19.42], [3.655, 10.002, 20.614], [7.26, 5.769, 24.248], [3.76, 5.769, 24.248], [5.471, 8.823, 21.016], [9.01, 6.918, 24.669], [5.51, 9.723, 24.601], [5.111, 1.701, 17.114], [2.009, 4.477, 24.622], [5.512, 3.101, 23.154], [8.309, 9.897, 15.372], [5.816, 6.123, 21.034], [1.885, 0.578, 20.87], [0.261, 5.768, 24.247], [6.35, 5.464, 18.759], [3.759, 4.509, 22.668], [0.262, 0.512, 24.237], [3.878, 1.306, 19.806], [7.36, 3.165, 18.947], [0.287, 8.762, 18.78], [0.26, 4.51, 22.667], [5.511, 4.477, 24.622], [7.262, 4.511, 22.668], [2.019, 8.564, 20.893], [0.261, 1.987, 22.858], [9.014, 9.722, 24.602], [2.01, 6.918, 24.667], [2.295, 7.811, 17.078], [3.761, 7.232, 22.852], [0.26, 7.232, 22.85], [9.011, 8.348, 23.134], [8.826, 5.778, 20.333], [9.002, 3.307, 21.0], [2.013, 3.101, 23.154], [9.012, 1.661, 24.676], [7.261, 7.232, 22.851], [7.263, 1.987, 22.859], [8.901, 0.543, 20.575], [5.654, 3.19, 20.941], [0.113, 4.576, 20.518], [5.514, 1.661, 24.676], [2.012, 9.724, 24.602], [0.63, 6.228, 19.416], [9.138, 8.525, 20.935], [3.756, 9.757, 22.649], [3.901, 8.824, 19.026], [6.121, 9.696, 16.975], [5.057, 9.761, 13.608], [8.602, 6.513, 17.417], [6.728, 4.816, 15.973], [8.335, 0.978, 17.594], [8.711, 2.295, 15.068], [8.474, 7.375, 14.447], [6.142, 2.61, 14.827], [1.262, 1.877, 14.015], [9.061, 0.913, 16.015], [5.105, 4.542, 13.427], [2.806, 10.481, 12.389], [3.706, 5.561, 16.416], [5.639, 7.222, 17.128], [3.085, 5.943, 11.799], [9.278, 5.154, 15.134], [6.927, 6.005, 17.187]]}, "structure_after_r2SCAN": {"cell_angstrom": [10.5, 10.5, 30.0], "elements": "Si O O O O Si O Si O O O O O O O O Si O O O O Si Si O Si Si Si Si O O O O O O O O O Si O O O Si Si O O O Si O Si Si Si Si O O Si O O O O O O O Si Si O O Si Si O Si O O O O O O O Hf O O O O O O Hf Hf Hf Hf Hf Hf Hf O O Hf Hf Hf Hf Hf Hf Hf Hf Hf Hf O O O O O Hf O O O Hf O O Hf O O O O O O O O O O O O O Hf O O Hf O O O O O Hf O O O O O O Ba O O O O O O Ba Ba Ge O O Ba O Ba Ba Ge", "tags": "000001100110010111111111100010001000000110111110011101001001010011111110221112121112121112222121111112212212211121221112221222122211222211122112111111111111111111", "positions_angstrom": [[9.438, 1.567, 7.46], [3.667, 6.087, 7.619], [10.252, 8.343, 5.84], [7.912, 2.169, 7.613], [0.241, 3.894, 8.741], [9.179, 9.326, 12.016], [3.275, 2.469, 18.461], [0.986, 3.529, 7.368], [6.335, 0.138, 7.374], [7.934, 4.158, 12.709], [3.733, 1.8, 10.726], [3.45, 8.221, 9.143], [4.907, 9.695, 5.483], [1.165, 1.717, 11.158], [9.073, 8.654, 8.339], [2.754, 9.532, 14.821], [3.414, 9.258, 13.367], [5.942, 0.782, 11.679], [1.561, 5.957, 9.767], [3.401, 2.23, 15.815], [3.168, 7.815, 12.817], [6.112, 7.126, 10.76], [6.326, 4.461, 12.448], [9.97, 9.252, 13.42], [10.646, 5.284, 9.648], [6.342, 1.71, 7.73], [2.511, 9.424, 8.553], [1.383, 8.343, 6.043], [7.609, 9.473, 12.44], [2.467, 2.821, 7.49], [5.47, 8.047, 7.423], [5.261, 2.635, 6.914], [5.787, 3.45, 11.244], [9.355, 0.16, 6.679], [1.267, 4.969, 6.694], [10.402, 2.577, 6.604], [9.43, 6.233, 9.08], [3.481, 10.419, 5.894], [10.253, 1.352, 8.854], [2.066, 10.288, 9.816], [5.1, 6.412, 9.703], [2.72, 5.62, 6.373], [3.645, 1.442, 17.204], [10.078, 4.966, 11.162], [5.921, 1.803, 9.27], [5.514, 8.569, 11.222], [9.443, 3.815, 12.096], [7.583, 8.795, 6.094], [6.082, 9.27, 6.559], [5.362, 1.977, 10.743], [2.498, 0.788, 11.006], [8.91, 7.64, 9.571], [2.229, 6.995, 5.609], [9.648, 10.586, 11.142], [9.071, 9.065, 6.75], [2.196, 9.582, 5.324], [9.189, 2.57, 11.062], [1.453, 8.596, 7.649], [3.56, 4.339, 5.706], [7.343, 7.489, 9.838], [3.37, 10.364, 7.535], [9.509, 8.097, 11.01], [4.518, 7.212, 8.432], [3.714, 2.834, 6.393], [10.426, 3.6, 13.337], [0.462, 0.176, 16.327], [6.042, 9.744, 12.208], [9.4, 8.399, 14.765], [2.906, 0.013, 17.44], [10.177, 1.445, 10.481], [6.22, 6.03, 11.934], [3.457, 1.497, 5.463], [0.31, 9.141, 23.1], [3.814, 1.367, 23.308], [0.187, 2.821, 19.345], [7.365, 7.663, 19.557], [6.497, -0.101, 19.823], [7.313, -0.106, 24.689], [3.603, 5.637, 19.367], [7.309, 9.14, 23.102], [0.229, 8.038, 15.62], [0.46, 0.338, 19.442], [1.84, 2.805, 21.39], [5.561, 6.301, 25.12], [7.117, 4.029, 21.005], [3.812, -0.107, 24.688], [9.161, 1.466, 19.63], [7.401, 9.074, 21.013], [2.178, 7.022, 19.37], [2.061, 7.732, 23.585], [9.062, 2.485, 23.604], [9.06, 3.859, 25.074], [2.062, 1.044, 25.124], [9.329, 6.716, 19.642], [5.561, 7.731, 23.584], [0.3, 9.4, 20.932], [1.746, 9.072, 16.471], [5.625, 1.631, 19.553], [5.347, 6.58, 19.885], [2.039, 1.526, 19.918], [3.688, 9.374, 21.07], [7.31, 5.151, 24.699], [3.81, 5.152, 24.699], [5.52, 8.233, 21.439], [9.06, 6.3, 25.12], [5.56, 9.106, 25.052], [5.286, 1.229, 17.446], [2.059, 3.859, 25.073], [5.562, 2.483, 23.605], [8.475, 9.509, 15.625], [5.852, 5.524, 21.421], [1.962, -0.001, 21.355], [0.311, 5.15, 24.698], [6.38, 4.837, 19.149], [3.809, 3.891, 23.12], [0.312, -0.106, 24.688], [3.96, 0.639, 20.166], [7.439, 2.56, 19.403], [0.273, 8.145, 19.278], [0.31, 3.892, 23.118], [5.561, 3.859, 25.073], [7.312, 3.893, 23.118], [2.064, 7.973, 21.303], [0.311, 1.369, 23.309], [9.064, 9.104, 25.053], [2.06, 6.3, 25.118], [2.283, 7.346, 17.383], [3.811, 6.615, 23.303], [0.31, 6.614, 23.301], [9.061, 7.73, 23.585], [8.869, 5.148, 20.783], [9.084, 2.682, 21.444], [2.063, 2.483, 23.605], [9.062, 1.043, 25.126], [7.311, 6.614, 23.302], [7.313, 1.369, 23.31], [8.972, -0.075, 20.957], [5.708, 2.554, 21.358], [0.168, 3.992, 20.98], [5.564, 1.044, 25.127], [2.062, 9.106, 25.053], [0.699, 5.649, 19.887], [9.174, 7.916, 21.405], [3.806, 9.14, 23.1], [3.924, 8.219, 19.458], [6.373, 9.173, 17.396], [5.044, 9.687, 13.501], [8.686, 5.984, 17.821], [6.844, 4.352, 16.321], [8.517, 0.535, 17.895], [8.961, 1.866, 15.322], [8.543, 7.135, 14.386], [6.291, 2.225, 15.064], [1.19, 1.539, 14.251], [9.246, 0.489, 16.32], [5.385, 4.189, 13.688], [2.767, 10.5, 12.401], [3.83, 4.89, 16.926], [5.733, 6.68, 17.576], [2.978, 5.714, 11.655], [9.256, 4.97, 15.281], [7.015, 5.447, 17.629]]}, "run_times": ["melt and quench of 2 cells with the learned potential PET-MAD, 64 runs (162 atoms): 2,371 to 5,927 s each on 4 vCPUs (AMD EPYC, Intel Xeon).", "r²SCAN relaxation, 126 runs (162 atoms): 121 to 983 s each on 16 vCPUs (AMD EPYC, Intel Xeon).", "HSE06 single point, 4 runs (162 atoms): 377 to 1,024 s each on 16 vCPUs (AMD EPYC, Intel Xeon).", "r²SCAN relaxation (162 atoms): 635 s on 16 vCPUs (AMD EPYC)."]}